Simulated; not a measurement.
{"material": "W on c-BN(110)", "family": "contacts to nitride semiconductors", "design": {"semiconductor": "c-BN", "face": "(110)", "contact": "W"}, "name": "W on c-BN(110)", "semiconductor": "c-BN", "semiconductor_face": "(110)", "contact": "W", "contact_structure": "bcc", "contact_space_group": "Im-3m", "spin": "none, so any magnetic order is left out", "terminating_element": null, "segregated_element": null, "method": "Periodic cells of alternating semiconductor and contact, each with two interfaces and its own orientation of the contact, which takes the strain. The learned potential PET-MAD chose each cell's endings and arrangement. Our DFT code then relaxed all but the semiconductor's middle in r²SCAN (PAW, 480 eV). A barrier joins r²SCAN's Fermi level to the bulk's HSE06 band edges through the electrostatic potential in that middle, with spin–orbit coupling in the valence edge. It and the interface energy are means of the cell's two interfaces. The interface energy is against the bulk semiconductor and the strained contact, whose strain energy is the learned potential's, at the chemical potentials given, which are in the middle of any range that is left free, and against the pure element for any added atoms. That with no reservoir has each cell at the potentials that favour it least, of those that the two crystals allow. A relaxation has settled once its forces are under 0.12 eV/Å and the next step promises under 0.03 eV, or once they are under 0.35 eV/Å and two steps have gained under 0.03 eV.", "check_against_measurements": {"summary": "This method failed its comparison with measurements on such contacts. Against published electron barriers of 13 contacts on GaN and AlN, it was 1.16 eV off (root mean square), though studies of n-type and p-type layers differ by more than that among themselves. Within one study, the difference between two contacts was 1.00 eV off, which is worse than the 0.42 eV of predicting none. AlGaN₂, BN, most compounds and interface energies are unchecked. That comparison came before the search was made to favour stoichiometric faces, and a rerun of most of its cases was still worse than predicting none. The calculated gaps of GaN and AlN are 3.15 and 5.61 eV, against a measured 3.43 (Liu et al., MRS Proceedings) and 6.02 (Physical Review B 82, 075208, 2010). So these values are this method's, and aren't known to be a real contact's.", "properties": {}}, "notes": ["with one cell, the barrier is that of the arrangement found, and another search could give a different one", "every interface is clean and at 0 K; the search lets the outer 3 to 4 Å of each crystal mix, which for a reactive metal can take up most or all of the contact, as that may be only 11 Å thick", "the search is short and can miss the lowest arrangement, and the barriers have no image lowering or band bending", "the k-mesh is shifted to leave out the zone's centre, so states at a band's very edge aren't sampled; a negative barrier means that the Fermi level lies in the band, and its size is rough", "VASP supplied the band edges' small steps from the k-mesh to the true extrema, and the spin–orbit shift", "in choosing the cells, any more or less N than a stoichiometric face has was priced at whichever end of the semiconductor's range of chemical potentials favours it least"], "electron_barrier_eV": 3.18, "hole_barrier_eV": 2.6, "hse06_band_gap_eV": 5.78, "interface_energy_J_per_m2": 3.87, "interface_energy_with_no_reservoir_J_per_m2": 3.87, "values_are": "means over the cells", "cells_without_a_result": 0, "barrier_standard_error_eV": 0.27, "barrier_standard_error_is": "from the 0.27 eV by which such a contact's cells usually scatter", "chemical_potentials_against_the_elements_eV": {"B": -1.32, "N": -1.32, "W": 0.0}, "cells": [{"contact_face": "(110)", "contact_strains_percent": [-1.3, -1.3], "area_angstrom2": 27.7, "formula": "B48N48W24", "electron_barrier_eV": 3.18, "hole_barrier_eV": 2.6, "interface_energy_J_per_m2": 3.87, "k_mesh": [6, 4, 1], "largest_force_eV_per_angstrom": 0.263, "relaxation_settled": true, "thickest_mixed_layer_angstrom": 0.0, "contact_atoms": 24, "contact_atoms_over_3.6_angstrom_from_the_semiconductors": 16, "structure_from_the_learned_potential": {"lattice_angstrom": [[2.555, 3.613, 0.0], [-5.11, 3.613, 0.0], [-0.024, 0.015, 34.344]], "species": ["W", "W", "W", "W", "W", "W", "W", "W", "N", "B", "B", "N", "B", "N", "N", "B", "N", "B", "N", "B", "N", "N", "B", "B", "B", "N", "B", "B", "N", "B", "N", "N", "N", "B", "B", "B", "N", "N", "N", "N", "N", "B", "B", "B", "N", "N", "N", "B", "B", "B", "N", "N", "N", "B", "B", "B", "N", "N", "N", "B", "B", "B", "N", "N", "N", "B", "B", "B", "N", "N", "N", "B", "B", "B", "N", "N", "B", "N", "B", "B", "N", "N", "N", "B", "B", "B", "B", "B", "N", "N", "B", "N", "B", "B", "N", "B", "N", "N", "N", "B", "B", "N", "B", "N", "W", "W", "W", "W", "W", "W", "W", "W", "W", "W", "W", "W", "W", "W", "W", "W"], "cartesian_positions_angstrom": [[-3.814, 4.187, -13.789], [-1.234, 5.094, -13.789], [1.298, 3.285, -13.757], [-1.258, 2.388, -13.754], [-2.534, 3.324, -11.555], [-2.524, 5.966, -11.551], [-0.024, 1.517, -11.502], [0.057, 4.162, -11.458], [0.002, 2.685, -9.592], [-1.302, 1.834, -9.538], [-1.27, 5.458, -9.502], [-2.564, 2.692, -9.5], [1.291, 1.854, -9.5], [-2.546, 6.26, -9.484], [-1.273, 4.485, -8.297], [-0.0, 3.61, -8.298], [-1.281, 0.887, -8.3], [-0.001, 0.001, -8.297], [-3.837, 4.497, -8.3], [-2.555, 3.618, -8.275], [-0.0, 2.7, -7.028], [-2.556, 6.316, -7.013], [-1.281, 1.801, -7.006], [-1.276, 5.417, -7.001], [1.279, 1.8, -7.004], [-2.557, 2.706, -7.009], [0.0, 3.616, -5.738], [-0.002, -0.002, -5.736], [-1.278, 0.902, -5.745], [-2.554, 3.614, -5.734], [-3.834, 4.513, -5.742], [-1.279, 4.513, -5.746], [0.0, 2.709, -4.47], [-1.278, 1.807, -4.465], [1.275, 1.804, -4.462], [-1.278, 5.42, -4.465], [-2.56, 6.322, -4.467], [-2.557, 2.71, -4.468], [-1.278, 4.517, -3.194], [-3.832, 4.517, -3.194], [-1.278, 0.903, -3.194], [-2.555, 3.613, -3.194], [-5.11, 3.613, -3.194], [0.0, 3.613, -3.194], [-2.555, 2.71, -1.916], [-2.555, 6.323, -1.916], [0.0, 2.71, -1.916], [-1.278, 5.42, -1.916], [1.278, 1.807, -1.916], [-1.278, 1.807, -1.916], [-1.278, 4.517, -0.639], [-3.832, 4.517, -0.639], [-1.278, 0.903, -0.639], [-2.555, 3.613, -0.639], [0.0, 0.0, -0.639], [0.0, 3.613, -0.639], [-2.555, 2.71, 0.639], [-2.555, 6.323, 0.639], [0.0, 2.71, 0.639], [-1.278, 5.42, 0.639], [-3.832, 5.42, 0.639], [-1.278, 1.807, 0.639], [-1.278, 4.517, 1.916], [-3.832, 4.517, 1.916], [-1.278, 0.903, 1.916], [-2.555, 3.613, 1.916], [-5.11, 3.613, 1.916], [0.0, 3.613, 1.916], [-2.555, 2.71, 3.194], [-2.555, 6.323, 3.194], [0.0, 2.71, 3.194], [-1.278, 5.42, 3.194], [1.278, 1.807, 3.194], [-1.278, 1.807, 3.194], [-1.279, 4.513, 4.467], [-1.274, 0.899, 4.466], [0.002, -0.003, 4.46], [-3.836, 4.515, 4.464], [-2.558, 3.61, 4.466], [0.003, 3.612, 4.464], [-2.566, 6.32, 5.736], [-2.555, 2.703, 5.747], [-0.005, 2.703, 5.74], [1.273, 1.804, 5.728], [-1.28, 1.802, 5.735], [-1.284, 5.422, 5.738], [-2.555, 3.604, 7.003], [-0.01, -0.007, 6.998], [-1.289, 4.508, 7.007], [-3.836, 4.504, 7.003], [-0.01, 3.61, 7.001], [-1.285, 0.895, 7.025], [-1.287, 5.423, 8.274], [1.265, 1.809, 8.286], [-2.557, 2.683, 8.303], [-1.289, 1.804, 8.292], [-0.014, 2.695, 8.299], [-2.574, 6.304, 8.297], [-3.84, 4.469, 9.483], [-0.003, 0.056, 9.495], [-2.563, 3.664, 9.502], [-1.296, 4.502, 9.504], [-0.036, 3.646, 9.536], [-1.292, 0.889, 9.588], [-1.235, 2.373, 11.46], [1.239, 3.343, 11.504], [-3.815, 4.18, 11.551], [-1.269, 5.15, 11.555], [0.001, 4.211, 13.755], [0.002, 1.495, 13.758], [-2.529, 3.305, 13.791], [-2.553, 6.01, 13.789], [1.282, 3.302, 16.039], [-1.272, 2.398, 16.038], [-1.271, 5.11, 16.043], [-3.829, 4.207, 16.044], [0.004, 4.204, 18.308], [-2.55, 3.303, 18.303], [-2.553, 6.012, 18.302], [0.003, 1.495, 18.307]]}, "structure_relaxed_in_r2scan": {"lattice_angstrom": [[2.555, 3.613, 0.0], [-5.11, 3.613, 0.0], [-0.014, 0.005, 34.361]], "species": ["W", "W", "W", "W", "W", "W", "W", "W", "N", "B", "B", "N", "B", "N", "N", "B", "N", "B", "N", "B", "N", "N", "B", "B", "B", "N", "B", "B", "N", "B", "N", "N", "N", "B", "B", "B", "N", "N", "N", "N", "N", "B", "B", "B", "N", "N", "N", "B", "B", "B", "N", "N", "N", "B", "B", "B", "N", "N", "N", "B", "B", "B", "N", "N", "N", "B", "B", "B", "N", "N", "N", "B", "B", "B", "N", "N", "B", "N", "B", "B", "N", "N", "N", "B", "B", "B", "B", "B", "N", "N", "B", "N", "B", "B", "N", "B", "N", "N", "N", "B", "B", "N", "B", "N", "W", "W", "W", "W", "W", "W", "W", "W", "W", "W", "W", "W", "W", "W", "W", "W"], "cartesian_positions_angstrom": [[-3.813, 4.208, -13.799], [-1.248, 5.108, -13.789], [1.294, 3.307, -13.783], [-1.271, 2.402, -13.772], [-2.54, 3.326, -11.55], [-2.541, 5.995, -11.573], [-0.022, 1.532, -11.52], [0.092, 4.159, -11.482], [-0.0, 2.688, -9.594], [-1.318, 1.848, -9.542], [-1.254, 5.484, -9.502], [-2.552, 2.726, -9.496], [1.3, 1.859, -9.501], [-2.54, 6.278, -9.486], [-1.267, 4.502, -8.3], [-0.001, 3.62, -8.305], [-1.283, 0.899, -8.302], [-0.002, 0.016, -8.302], [-3.839, 4.514, -8.295], [-2.552, 3.637, -8.285], [0.002, 2.708, -7.028], [-2.554, 6.324, -7.013], [-1.282, 1.812, -7.015], [-1.273, 5.427, -7.01], [1.279, 1.813, -7.01], [-2.556, 2.718, -7.009], [0.0, 3.616, -5.745], [-0.002, 0.001, -5.742], [-1.278, 0.903, -5.744], [-2.557, 3.617, -5.742], [-3.835, 4.516, -5.742], [-1.278, 4.513, -5.742], [-0.004, 2.708, -4.469], [-1.283, 1.806, -4.469], [1.274, 1.806, -4.469], [-1.28, 5.418, -4.469], [-2.557, 6.32, -4.466], [-2.56, 2.712, -4.467], [-1.278, 4.517, -3.194], [-3.832, 4.517, -3.194], [-1.278, 0.903, -3.194], [-2.555, 3.613, -3.194], [-5.11, 3.613, -3.194], [0.0, 3.613, -3.194], [-2.555, 2.71, -1.916], [-2.555, 6.323, -1.916], [0.0, 2.71, -1.916], [-1.278, 5.42, -1.916], [1.278, 1.807, -1.916], [-1.278, 1.807, -1.916], [-1.278, 4.517, -0.639], [-3.832, 4.517, -0.639], [-1.278, 0.903, -0.639], [-2.555, 3.613, -0.639], [0.0, 0.0, -0.639], [0.0, 3.613, -0.639], [-2.555, 2.71, 0.639], [-2.555, 6.323, 0.639], [0.0, 2.71, 0.639], [-1.278, 5.42, 0.639], [-3.832, 5.42, 0.639], [-1.278, 1.807, 0.639], [-1.278, 4.517, 1.916], [-3.832, 4.517, 1.916], [-1.278, 0.903, 1.916], [-2.555, 3.613, 1.916], [-5.11, 3.613, 1.916], [0.0, 3.613, 1.916], [-2.555, 2.71, 3.194], [-2.555, 6.323, 3.194], [0.0, 2.71, 3.194], [-1.278, 5.42, 3.194], [1.278, 1.807, 3.194], [-1.278, 1.807, 3.194], [-1.269, 4.518, 4.467], [-1.271, 0.904, 4.471], [0.004, -0.002, 4.47], [-3.83, 4.515, 4.467], [-2.551, 3.616, 4.466], [0.008, 3.611, 4.471], [-2.56, 6.319, 5.741], [-2.555, 2.712, 5.741], [-0.006, 2.704, 5.742], [1.272, 1.81, 5.738], [-1.282, 1.808, 5.748], [-1.278, 5.424, 5.744], [-2.555, 3.621, 7.014], [-0.004, 0.004, 7.007], [-1.282, 4.52, 7.008], [-3.837, 4.517, 7.006], [-0.007, 3.618, 7.011], [-1.28, 0.899, 7.025], [-1.275, 5.436, 8.287], [1.273, 1.819, 8.298], [-2.548, 2.692, 8.3], [-1.284, 1.811, 8.3], [-0.007, 2.702, 8.298], [-2.564, 6.315, 8.29], [-3.825, 4.47, 9.484], [0.014, 0.05, 9.497], [-2.541, 3.672, 9.503], [-1.284, 4.524, 9.497], [-0.05, 3.649, 9.541], [-1.288, 0.879, 9.59], [-1.198, 2.353, 11.479], [1.244, 3.34, 11.519], [-3.829, 4.189, 11.571], [-1.274, 5.135, 11.548], [-0.006, 4.211, 13.77], [0.004, 1.503, 13.78], [-2.538, 3.304, 13.786], [-2.548, 6.018, 13.797], [1.281, 3.309, 16.045], [-1.27, 2.401, 16.04], [-1.271, 5.114, 16.054], [-3.826, 4.211, 16.052], [0.007, 4.208, 18.32], [-2.549, 3.308, 18.305], [-2.549, 6.018, 18.308], [0.003, 1.503, 18.314]]}}], "run_times": ["structure search with the learned potential PET-MAD (120 atoms): 665 s on 16 vCPUs (AMD EPYC).", "r²SCAN relaxation in our DFT code (120 atoms): 149 s on 16 vCPUs (AMD EPYC).", "r²SCAN single point in our DFT code (120 atoms): 296 s on 16 vCPUs (Intel Xeon)."]}